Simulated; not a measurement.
{"film": "amorphous InGaZnO₄ of low density (4.75 g/cm³)", "defect": "one added H", "method": "Plane-wave PAW DFT in VASP 6.6.1, with the potentials In_d, Ga_d_GW, Zn, O and H, at 450 eV, in a periodic amorphous cell of about 72 metal atoms, made self-consistent at the one k-point (¼, ¼, ¼). Each run begins with a rough one in PBEsol, which in a charged cell gives a BRMIX warning, as it starts from neutral atoms. Every run is a single point at a structure that r²SCAN relaxed in our DFT code, in a cell that a learned potential had quenched. A defect's structure is a minimum from a search about one site. It needn't be the lowest there, nor its charge the stable one. The cell has one defect for about 100 O, and a uniform background cancels any charge. Its O are matched to the perfect film's by the least movement, which also names any vacant site, and a distance from the defect is from the nearest of that site and its H. r²SCAN and LAK are meta-GGAs, and HSE06 is a screened hybrid. A quadrupole coupling, as NMR sees it, is C_Q = eQV_zz/h, where V_zz is the largest principal value in size of the electric field gradient at the nucleus, with the atoms at rest and no spin. η is that tensor's asymmetry, from 0 to 1, and near 1 the sign of C_Q means little. Q is 2.85783 for ²H, −25.58 for ¹⁷O, 772 for ¹¹⁵In, 107 for ⁷¹Ga and 122 for ⁶⁷Zn, in mb (Pyykkö, Mol. Phys. 116, 1328, 2018), the last good to 8%. The cores are frozen, so their polarisation is left out. The atoms described are any H, any hydroxyl's O, the nearest metal to any H on metal and, where electrons are trapped, the nearby metal or pair of metals whose spheres gain most s electrons in r²SCAN. Beside an H, those must also match the metals that hold the electrons in our DFT code. If that leaves no O or no metal, the most changed one is added, which is that within 4 Å whose 1s level the defect moves most, up or down. In, Ga and Zn count as bonded to O within 2.65, 2.35 and 2.5 Å, and to H within 2.45, 2.2 and 2.25, and H to O within 1.3.", "film's_making": "The film is modelled by 8 cubic, periodic and stoichiometric cells of 168 atoms, with no surface and no hydrogen of their own. A learned potential cooled each from a melt, at 10 K/ps from 1,900 to 700 K, in a swollen box that it then released, which left it less dense, with wider voids. r²SCAN relaxed the cells to zero pressure, though a cube keeps a shear stress of about 1 GPa, and aged them: it put a vacancy (neutral, and +2) or a proton at each O, or a hydride beside each metal atom, relaxed, undid that and relaxed again, and kept any form that was over 0.04 eV lower with no O–O or metal–metal bond. A wider search can still find lower ones. A sputtered or ALD film isn't made so, and its structure may differ.", "known_errors": "Against PySCF's r²SCAN with all electrons in 11 small molecules, the gradients at In, Ga and Zn were on average 10 to 12% too small with the usual potentials, and 2 to 4% with semicore ones, which free the next s and p shells. With either they were about 4% too small at O, and 3% too large at H. In four cells of amorphous InGaZnO₄, semicore potentials raised In's by 10%, Ga's by 9% and Zn's by 4%. No value here is corrected for that. In five defects' cells with the usual potentials, a cutoff of 600 eV or four k-points moved an element's in r²SCAN by under 1% on average. No larger cell was tried, and no second code has repeated a film.", "lab_check": "Against seven measured couplings of Zn, Ga and O in crystalline oxides and hydroxides, r²SCAN's median miss was 20%, which misses our bar of 15%, LAK's 20% and HSE06's 18%. r²SCAN's were 20 to 26% too small at three Ga, 43% at the one Zn, and up to 17% too large at three O. With semicore potentials, which we tried afterwards, its median miss was 18%. We found none at In or H, or in a film.", "series": "Quadrupole couplings: added H atoms in amorphous InGaZnO₄ of low density (4.75 g/cm³)", "cell": {"name": "cell 6, site 84", "atoms_with_no_defect": "In24 Ga24 Zn24 O96", "side_Å": 13.84, "film's_density_g/cm³": 4.75}, "charge": "−1", "hydrogen_is": "H on metal", "atoms_within_4_Å_of_the_defect_or_described_below,_by_their_numbers_in_this_cell,_xyz_in_Å": "H 168: 0.00 0.00 0.00; Ga 28: 1.50 0.25 0.32; O 141: -0.04 -1.44 2.30; O 159: 2.30 1.50 -0.69; O 167: 2.40 -1.38 0.64; O 84: 1.58 1.06 2.14; Ga 35: 0.59 -0.02 3.27; Zn 58: 1.52 -2.58 1.83; Zn 61: 0.10 2.67 2.29; Ga 38: -1.81 -1.64 2.63; O 83: 0.42 3.69 0.59; Ga 26: 2.11 3.17 -0.12; O 87: -3.09 -0.41 2.22; O 160: -0.72 1.30 3.59; O 90: -2.28 2.84 -1.65", "about_this_form": ["This form came from a search for H on metal, which usually isn't the lowest at this charge: in r²SCAN a hydroxyl beside a metal–metal bond is often lower.", "The film doesn't go back once this defect is undone, so its changes include a lasting rearrangement."], "nuclei": [{"nucleus": "²H of atom 168", "is": "an H on metal", "neighbours_(and_how_many_O_each_metal_has)": "Ga at 1.56 Å (3 O); nearest O at 2.71 and 2.83 Å", "C_Q_MHz": {"r²SCAN": 0.075, "LAK": 0.079, "HSE06": 0.076}, "η": {"r²SCAN": 0.03, "LAK": 0.03, "HSE06": 0.03}}, {"nucleus": "¹⁷O of atom 159", "is": "the most changed O within 4 Å", "neighbours_(and_how_many_O_each_metal_has)": "Ga at 1.78 Å (4 O), Ga at 1.79 Å (3 O)", "from_the_defect_Å": 2.83, "in_the_perfect_film": "Ga at 1.85 Å (5 O), Ga at 1.85 Å (4 O), Zn at 2.08 Å (4 O)", "moved_from_there_Å": 0.8, "in_the_perfect_film_in_r²SCAN": {"C_Q_MHz": 4.85, "η": 0.57}, "C_Q_MHz": {"r²SCAN": 5.11, "LAK": 4.71, "HSE06": 5.34}, "η": {"r²SCAN": 0.93, "LAK": 0.94, "HSE06": 0.91}}, {"nucleus": "⁷¹Ga of atom 28", "is": "the nearest metal to an H on metal", "neighbours": "O at 1.79, 1.88 and 1.99 Å; H at 1.56 Å; nearest metal Ga at 3.02 Å", "from_the_defect_Å": 1.56, "in_the_perfect_film": "O at 1.85, 1.94, 1.96, 1.96 and 2.02 Å; nearest metal Ga at 2.77 Å", "moved_from_there_Å": 1.95, "in_the_perfect_film_in_r²SCAN": {"C_Q_MHz": -10.4, "η": 0.44}, "C_Q_MHz": {"r²SCAN": 33.7, "LAK": 33.4, "HSE06": 34.5}, "η": {"r²SCAN": 0.8, "LAK": 0.79, "HSE06": 0.81}}], "other_atoms_within_4_Å": {"columns": "the atom (and its neighbours), its distance from the defect in Å, C_Q in MHz in the perfect film in r²SCAN, the same here in r²SCAN, LAK and HSE06, and η here in r²SCAN", "rows": ["O 141 (Ga2Zn) 2.72 4.87 5.59 5.25 5.77 0.40", "O 167 (Ga2Zn) 2.84 5.25 5.45 4.99 5.64 0.34", "O 84 (InGa2Zn) 2.86 -3.54 2.41 2.21 2.54 0.54", "Ga 35 (4 O) 3.32 16.8 15.0 15.0 15.7 0.80", "Zn 58 (4 O) 3.51 18.7 18.2 18.3 18.3 0.75", "Zn 61 (5 O) 3.52 -21.5 16.7 17.1 16.8 0.87", "Ga 38 (4 O) 3.59 -15.4 -17.3 -17.5 -18.3 0.79", "O 83 (InGaZn2) 3.76 2.59 2.22 1.97 2.33 0.61", "Ga 26 (4 O) 3.81 19.7 -17.2 -17.1 -18.0 0.44", "O 87 (GaZn2) 3.83 4.66 4.63 4.37 4.64 0.52", "O 160 (InGaZn2) 3.89 -2.23 -2.33 -2.23 -2.37 0.87", "O 90 (InZn2) 3.99 4.45 4.44 4.32 4.46 0.36"]}, "run_times": ["r²SCAN ground state, with core levels and field gradients, in VASP, 2 runs (168 to 169 atoms): 1,150 to 1,453 s each on 16 vCPUs (Intel Xeon).", "LAK ground state, with core levels and field gradients, in VASP (169 atoms): 1,117 s on 16 vCPUs (AMD EPYC).", "HSE06 ground state, with core levels and field gradients, in VASP (169 atoms): 3,328 s on 16 vCPUs (AMD EPYC)."]}